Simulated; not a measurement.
{"property": "nucleation of a metal on a surface: a small cluster, flat against heaped", "metal": "Ir", "atoms": 6, "substrate": "bare monoclinic WO₃(001)", "series": ["Ir clusters on bare monoclinic WO₃(001), by the number of atoms", "Clusters of 6 atoms on bare monoclinic WO₃(001), by the metal", "Clusters of 6 Ir atoms, by the substrate"], "slab": "The slab was cut from the bulk crystal, with 4 layers of octahedra, of which the lowest 2 are held. Half of the outer W keep their upright O. Its back is bare and relaxed. Its cell has 128 atoms. The crystal's relaxed lattice is up to 2.5% from the measured one (Acta Cryst. B 25, 1420), and the slab's W planes lie 3 to 4% further apart than in that relaxed crystal. A metal can give electrons to this oxide's low empty band. Its energies would then depend more on the cell, the k-mesh and any self-trapping, which weren't tested here.", "method": "Plane-wave PAW DFT, with a dipole correction, a 2×2 k-mesh and 0.03 eV of Gaussian smearing, from which the energies are extrapolated to none. r²SCAN+rVV10 (cutoff 570 eV) chose the structures. PBEsol (510 eV) and rev-vdW-DF2 (510 eV) relaxed those again wherever they give a value, with no wider search. All are on r²SCAN+rVV10's lattice. HSE06+D3(BJ) (510 eV) gives single points on r²SCAN+rVV10's structures. In the DFT code each final energy had a search for lower electronic states with collinear spins, which doesn't try every magnetic order. There is no spin–orbit, zero-point or thermal term, and no vibrations were calculated. The free atom is in each method's lowest state, which needn't be the real atom's.", "search": "The learned potentials PET-MAD-S v1.6.0 and PET-OMat-S v1.0.0 (with D3) and a third one relaxed 658 random, grown and altered starts, some of them as deep as the lone adatom, and any that split or came within 4.3 Å of its periodic image was dropped. r²SCAN+rVV10 at 450 eV on a 1×1 k-mesh shifted off Γ began to relax 38 of their low structures, and went on with 9, of which 3 had the full settings. A potential also chose some of the relaxations' steps, but every structure here ends on DFT's own forces (at most 0.06 eV/Å, or 0.08 in the other relaxed methods).", "definitions": "A cluster is heaped if an atom sits on top of others, or stands over 1.2 Å above one and clearly further from the slab, so an upright one counts. Any other is called flat, and can be tilted, puckered or even three-dimensional. Either may be a saddle. One under which a bond of the slab has parted counts apart, as reacted. Reactions, alloying and defects weren't searched for. But for their difference, the energies are of the lower of flat and heaped, and a positive binding is a gain.", "known_errors": "This method missed our own marks against measurements. In r²SCAN+rVV10, dimers' binding on metals had a median error of 47% (0.09 eV; always guessing the measured median gives 34%), too strong in 6 of 14, with the right sign in 10 of 11 changes over 0.1 eV. Lone atoms' binding, nearly all on metals, had a median error of 26% (0.53 eV; always guessing the measured median gives 15%), too strong in 21 of 26, with the right sign in 48 of 62 changes over 0.1 eV. Whether the flat cluster of six is the lower gave the observed wetting in 50 of 59 pairs, and wrongly said 'wets' in 9 and 'does not wet' in 0, while guessing that metals alone are wetted gets 50. No nitride, silica or passivated face was among these. A search of twice the effort from another seed, on 25 random pairs of this sort, ended over 0.1 eV lower for 8 of 129 structures and as much higher for 1 (by at most 1.2 eV, or 11% of that one's binding against free atoms). It found 6 forms that the first hadn't, and missed 3. With a denser mesh (and a metal one layer thicker) or a wider sheet, the binding per atom of 12 clusters of four against free atoms moved by at most 0.09 eV (2%). Heaped less flat moved by at most 0.11 eV (10% of its mean size), but for one case whose new search missed the lowest heap, by 2.0 eV.", "doubts": ["Some of these results are doubtful; see the notes after them."], "energies_eV": {"heaped less flat, for the whole cluster (positive if flat is lower)": {"r²SCAN+rVV10": -2.11, "PBEsol": -2.38, "rev-vdW-DF2": -2.25, "HSE06+D3(BJ)": -2.35}, "binding per atom, against lone adatoms": {"r²SCAN+rVV10": 1.37, "PBEsol": 1.3, "rev-vdW-DF2": 1.41, "HSE06+D3(BJ)": 1.52}, "binding of the last atom, against a lone adatom": {"r²SCAN+rVV10": 1.76, "PBEsol": 1.51, "rev-vdW-DF2": 1.78}, "energy per atom over the bulk metal": {"r²SCAN+rVV10": 2.39, "PBEsol": 2.33, "rev-vdW-DF2": 2.25}, "binding per atom, against free atoms": {"r²SCAN+rVV10": 5.19, "PBEsol": 6.04, "rev-vdW-DF2": 5.45, "HSE06+D3(BJ)": 4.52}, "binding against two clusters, of 4 and 2 atoms": {"r²SCAN+rVV10": 2.74, "PBEsol": 2.86, "rev-vdW-DF2": 2.91, "HSE06+D3(BJ)": 3.28}, "binding against two clusters, of 3 and 3 atoms": {"r²SCAN+rVV10": 3.82, "PBEsol": 3.95, "rev-vdW-DF2": 4.21}}, "agreement_on_the_sign": {"heaped less flat, for the whole cluster (positive if flat is lower)": "all 4 methods agree", "binding per atom, against lone adatoms": "all 4 methods agree"}, "structures_in_r²SCAN+rVV10": {"surface_cell_ang": [[10.42, 0.0], [-0.04, 10.42]], "flat": {"shape": "planar", "raised_atoms": 0, "distances_between_neighbours_ang": [2.31, 2.37, 2.43, 2.43, 2.52, 2.52, 2.52, 2.64, 2.69], "each_atom's_nearest_in_the_slab_ang": ["O 1.96", "O 2.26", "O 1.95", "O 1.93", "O 2.08", "O 2.07, O 2.14"], "heights_over_the_clean_slab's_highest_atom_but_H_ang": [0.24, 0.48, 0.55, 0.18, -0.19, -0.18], "largest_move_of_a_slab_atom_but_H_ang": 0.78, "bader_charge_e": 1.43, "atoms'_Hirshfeld_moments_muB": [0.0, 0.0, 0.6, 0.0, 0.5, 0.0], "moment_of_the_cell_muB": 1.3, "work_function_eV": 5.62, "binding_within_the_cluster_lifted_off_and_frozen_eV": 20.75, "binding_of_that_frozen_cluster_to_the_slab_eV": 8.26, "distance_to_its_periodic_image_ang": 5.1, "atoms_from_its_middle_ang": ["Ir 1.12 0.52 0.06", "Ir 0.70 -1.95 0.30", "Ir 1.33 2.92 0.37", "Ir -1.20 -0.47 0.00", "Ir -0.77 2.11 -0.37", "Ir -1.18 -3.13 -0.36"], "nearest_slab_atoms_ang": ["O -3.10 -0.19 -0.21", "O 2.16 4.47 -0.46", "O 2.56 -0.79 -0.26", "O -1.63 -3.69 -2.30", "O -1.70 1.53 -2.14", "O -2.53 -4.79 -0.26", "O -1.17 4.04 -2.00", "W 0.00 2.57 -2.77", "W -2.70 -0.10 -2.05", "W 2.57 -0.06 -2.07", "W -0.03 -2.54 -2.67", "O -1.17 -1.10 -2.81", "O 1.08 1.11 -2.77", "O 1.09 -4.06 -2.09", "W -2.65 -5.29 -1.97", "O 1.51 -1.49 -2.68", "O 1.35 3.77 -2.83", "O 3.64 1.48 -1.89"]}, "heaped": {"shape": "three-dimensional", "raised_atoms": 2, "distances_between_neighbours_ang": [2.34, 2.35, 2.41, 2.41, 2.42, 2.42, 2.42, 2.43, 2.45], "each_atom's_nearest_in_the_slab_ang": ["O 2.08, O 2.13", "O 2.03, O 2.12", "O 3.75", "O 3.66", "O 1.94", "O 1.94"], "heights_over_the_clean_slab's_highest_atom_but_H_ang": [0.3, 0.32, 2.66, 2.68, 1.04, 1.01], "largest_move_of_a_slab_atom_but_H_ang": 0.45, "bader_charge_e": 1.86, "atoms'_Hirshfeld_moments_muB": [0.0, -0.2, 0.7, 0.6, -0.2, 0.1], "moment_of_the_cell_muB": 1.0, "work_function_eV": 4.07, "binding_within_the_cluster_lifted_off_and_frozen_eV": 23.82, "binding_of_that_frozen_cluster_to_the_slab_eV": 7.3, "distance_to_its_periodic_image_ang": 8.0, "atoms_from_its_middle_ang": ["Ir -0.83 1.31 -1.03", "Ir -1.09 -1.08 -1.02", "Ir -0.27 1.21 1.32", "Ir -0.53 -1.11 1.34", "Ir 1.24 -1.33 -0.29", "Ir 1.48 1.01 -0.32"], "nearest_slab_atoms_ang": ["O 2.64 2.03 -1.49", "O 2.28 -2.45 -1.49", "O -2.17 -2.74 -1.50", "O -2.55 2.41 -1.40", "O -1.34 -1.10 -3.12", "O -0.92 1.45 -3.16", "W -2.56 2.59 -3.18", "W -2.50 -2.76 -3.27", "W 0.11 -0.06 -3.84"]}}, "states_in_HSE06+D3(BJ)": {"flat": {"moment_of_the_cell_muB": 1.0, "work_function_eV": 5.77}, "heaped": {"moment_of_the_cell_muB": 1.0, "work_function_eV": 3.96}, "clean slab": {"band_edges_from_the_vacuum_on_a_2x2_mesh_through_Gamma_eV": [-9.0, -6.79]}, "D3's_part_of_heaped_less_flat_which_can_jump_with_coordination_eV": 0.47}, "lone_adatom": {"binding_against_the_free_atom_eV": {"r²SCAN+rVV10": 3.82, "PBEsol": 4.75, "rev-vdW-DF2": 4.04, "HSE06+D3(BJ)": 3.0}, "in_r²SCAN+rVV10": {"each_atom's_nearest_in_the_slab_ang": ["O 1.94, O 1.98, O 2.04"], "heights_over_the_clean_slab's_highest_atom_but_H_ang": [-0.78], "largest_move_of_a_slab_atom_but_H_ang": 0.54, "bader_charge_e": 0.69, "atoms'_Hirshfeld_moments_muB": [0.0], "moment_of_the_cell_muB": 0.2, "work_function_eV": 6.05}}, "free_atom's_unpaired_electrons": {"r²SCAN+rVV10": 3.0, "PBEsol": 3.0, "rev-vdW-DF2": 3.0, "HSE06+D3(BJ)": 3.0}, "bulk_metal_cohesive_energy_eV": {"r²SCAN+rVV10": 7.58, "PBEsol": 8.38, "rev-vdW-DF2": 7.71}, "clean_slab_in_r²SCAN+rVV10": {"band_edges_from_the_vacuum_on_a_2x2_mesh_through_Gamma_eV": [-8.25, -6.91]}, "other_runs": "Those of the lone adatom, the clean slab and the other references are in this pair's record of two atoms, and each smaller cluster's in its own.", "notes_on_the_results": {"doubts": ["The lone adatom lies 0.8 Å below the slab's highest atom but H, and so in the surface or a hollow of it.", "The program questioned the state or energy of the lone adatom in HSE06+D3(BJ) (dispersion_reference_change), the flat cluster in HSE06+D3(BJ) (dispersion_reference_change, excitonic_instability), the heaped cluster in HSE06+D3(BJ) (dispersion_reference_change) and the clean slab in HSE06+D3(BJ) (dispersion_reference_change)."]}, "run_times": ["relaxations with a learned potential, and not DFT, 5 runs (134 atoms): 2 to 36 s each on one shared H100.", "search for a cluster's structures on the learned potential PET-MAD-S v1.6.0 (134 atoms): 1,363 s on 8 vCPUs (AMD EPYC).", "search for a cluster's structures on the learned potential PET-OMat-S v1.0.0 (134 atoms): 2,009 s on 8 vCPUs (AMD EPYC).", "r²SCAN+rVV10 points of a first look at a cluster, in the DFT code, 16 runs (134 atoms): 369 to 2,275 s each on 8 vCPUs (AMD EPYC, AMD EPYC 9755, Intel Xeon).", "r²SCAN+rVV10 points of a first look at a cluster (first steps chosen on PET-MAD-S v1.6.0, corrected to them), in the DFT code, 11 runs (134 atoms): 407 to 992 s each on 8 vCPUs (AMD EPYC, AMD EPYC 9755, Intel Xeon).", "r²SCAN+rVV10 points of a first look at a cluster (first steps chosen on PET-OMat-S v1.0.0, corrected to them), in the DFT code, 11 runs (134 atoms): 392 to 1,409 s each on 8 vCPUs (AMD EPYC, AMD EPYC 9755, Intel Xeon).", "r²SCAN+rVV10 points that relax a cluster, in the DFT code, 4 runs (134 atoms): 596 to 1,420 s each on 8 vCPUs (AMD EPYC, AMD EPYC 9755).", "r²SCAN+rVV10 points that relax a cluster (first steps chosen on PET-OMat-S v1.0.0, corrected to them), in the DFT code (134 atoms): 917 s on 8 vCPUs (AMD EPYC).", "r²SCAN+rVV10 points that relax a cluster (first steps chosen on PET-MAD-S v1.6.0, corrected to them), in the DFT code, 4 runs (134 atoms): 630 to 890 s each on 8 vCPUs (AMD EPYC, AMD EPYC 9755, Intel Xeon).", "r²SCAN+rVV10 points that relax a cluster, with the search for lower states, in the DFT code, 2 runs (134 atoms): 3,977 to 5,916 s each on 16 vCPUs (AMD EPYC 9755, Intel Xeon).", "r²SCAN+rVV10 points that relax a cluster, with the search for lower states (first steps chosen on PET-MAD-S v1.6.0, corrected to them), in the DFT code (134 atoms): 6,819 s on 16 vCPUs (Intel Xeon).", "search for a cluster's structures at the lone adatom's depth, on the learned potential PET-MAD-S v1.6.0 (134 atoms): 369 s on 16 vCPUs (AMD EPYC).", "search for a cluster's structures at the lone adatom's depth, on the learned potential PET-OMat-S v1.0.0 (134 atoms): 249 s on 16 vCPUs (AMD EPYC).", "PBEsol points that relax a cluster, with the search for lower states, in the DFT code (134 atoms): 933 s on 16 vCPUs (AMD EPYC).", "rev-vdW-DF2 points that relax a cluster, with the search for lower states, in the DFT code (134 atoms): 2,974 s on 16 vCPUs (Intel Xeon).", "HSE06+D3(BJ) single point of a cluster on its slab, with the search for lower states, in the DFT code, 2 runs (134 atoms): 214 to 228 s each on one H100.", "r²SCAN+rVV10 single points of a cluster lifted off its slab, with the search for lower states, in the DFT code, 2 runs (6 atoms): 1,262 to 1,627 s each on 8 vCPUs (Intel Xeon).", "PBEsol points that relax a cluster, with the search for lower states (first steps chosen on PET-MAD-S v1.6.0, corrected to them), in the DFT code (134 atoms): 1,122 s on 16 vCPUs (Intel Xeon).", "rev-vdW-DF2 points that relax a cluster, with the search for lower states (first steps chosen on PET-MAD-S v1.6.0, corrected to them), in the DFT code (134 atoms): 1,348 s on 16 vCPUs (AMD EPYC)."]}